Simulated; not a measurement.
{"material": "amorphous SiO₂", "defect": "Br in place of O", "method": "These results are calculated by density functional theory, in the hybrid HSE06 unless a key names another functional. The film is modelled by 6 periodic cells, with no surface, which were chosen from 12 for a low energy, a wide gap and few dangling bonds. First the learned potential PET-MAD-S 1.6 quenched them from the melt at about 80 K/ps, with springs to keep hot anions from pairing. r²SCAN then aged each by keeping whichever of over 100 local disturbances lowered it, and r²SCAN+rVV10 relaxed it to zero stress. Plain r²SCAN then relaxed its atoms once more. Each site is a random O atom of a cell. The film only relaxes about the defect, and isn't melted or annealed with it, so an impurity that was there during growth may be bonded otherwise. Our plane-wave PAW DFT code relaxed each charge at fixed volume and spin, first in r²SCAN (500 eV) from distorted starts and from the neighbouring charges' structures, and then in HSE06 (450 eV) from the best of those, at the k-point (¼, ¼, ¼), with Γ too for the band edges. Spin–orbit coupling and zero-point motion are left out. Charged cells have Kumagai and Oba's correction, and vertical levels that of Gake et al., both in our own code, with the film's dielectric constants from perturbation theory in r²SCAN, at Γ in one to three of its cells.", "known_error": "In our tests, mostly on vacancies, H and main-group guests in oxides and nitrides, a site's thermodynamic level in HSE06 moved by 0.05 eV in VASP at the same structures (root mean square), by 0.2 in a cell four times as large, and by 0.2 with 60% more starts, which moved a mean of six sites by 0.1. Most hardly moved, and a few by 1 eV or more. Those starts moved HSE06's vertical levels by 0.4 eV, and formation energies in both HSE06 and r²SCAN by 0.2, apart from two sites in Si₃N₄. Where we compared them, HSE06's gaps of such cells lay from about 1.5 eV under measured ones (SiO₂ and AlN) to about 1 over (Nb₂O₅), so whether a level near an edge is in a real film's gap isn't settled.", "check_against_measurements": "In HSE06, eleven vertical levels in amorphous oxides were 0.9 eV from measured absorption, photoemission and detrapping energies (root mean square), which misses our bar of 0.6, though an absorption also has the attraction that these leave out. The error in a change was 1.2 eV, against 2.1 for predicting none. HSE06's thermodynamic levels in two silicate glasses failed against redox potentials in melts: under 80% of pairs were in order, and changes were worse than predicting none. A melt compensates each charge and these cells don't, and the errors follow the defect's charge, by about 1 eV for each unit.", "warnings": ["Some of these results are doubtful; see the notes after them."], "definitions": "A level is the Fermi level at which two relaxed charges are equal in energy, whatever barrier lies between them. A vertical level keeps the atoms of its first charge, and has no attraction between electron and hole. Each method's edges are its own highest filled and lowest empty levels of the same cell with nothing added. They can be tail states, and they and the film's own traps can lie on the miscoordinated atoms that a fast quench leaves. U is the level at which a charge gains an electron less that at which it loses one. It is given only at sites where every carrier is on or beside the defect, so its mean needn't be the difference of the mean levels. A carrier counts as spread if under about half of it lies in a sphere of 15 atoms' volume. So small a cell can't hold a shallow, hydrogen-like state. A state with no unpaired electron is spin-restricted. Each method has its own state of each charge, which is the lowest that it found, except that one with a spread carrier has to be 0.7 eV lower to count, and one with a carrier trapped elsewhere 0.5 eV. Charges that weren't tried can be lower, as the film itself can trap further carriers. A bond is any contact within 0.45 Å of the covalent radii's sum that no third atom bridges at over 80°. Formation energies have the Fermi level at the method's own valence edge, and exchange atoms with solid Br₂ and O₂ molecules. They leave out what the glass itself gained, where undoing the defect shows a gain. An atom's spin or share is that in its Voronoi cell.", "charges_tried": ["+1", "0", "−1"], "site": "5 of 6", "place_angstrom": [11.2, 0.19, 5.59], "bonds_of_the_O_that_was_there_in_r2scan": "Si at 1.62, Si at 1.64 Å", "the_host_cells_atoms_by_number_of_bonds_in_r2scan": {"O": {"2": 72}, "Si": {"4": 36}}, "structure_before_relaxing_made_from_the_r2scan_host": {"lattice_angstrom": [[11.877, -0.06, -0.297], [-0.068, 11.385, -0.465], [-0.317, -0.476, 11.243]], "positions_angstrom": {"O1": [5.76, 6.25, 10.24], "O2": [6.48, -0.36, 7.38], "O3": [9.84, 4.15, 0.96], "O4": [4.8, 6.81, 7.69], "O5": [5.25, 3.54, -0.12], "O6": [11.4, 9.49, 7.95], "O7": [1.22, 1.02, 10.57], "O8": [0.94, 4.47, 8.99], "O9": [3.06, 2.71, 9.34], "O10": [4.76, 6.53, 3.7], "O11": [6.75, 5.13, 1.15], "O12": [8.39, 1.08, 6.36], "O13": [3.46, 5.29, 9.33], "O14": [4.84, 10.05, 8.8], "O15": [8.43, 9.53, -0.23], "O16": [0.31, 7.93, 6.27], "O17": [10.52, 5.15, 7.31], "O18": [1.69, 4.62, 3.09], "O19": [1.73, 10.85, 5.32], "O20": [11.64, 9.66, 3.37], "O21": [7.74, 4.56, 10.16], "O22": [7.79, 10.16, 4.8], "O23": [3.38, 1.71, 6.04], "O24": [1.14, 8.69, 1.66], "O25": [3.09, -0.08, 7.99], "O26": [7.16, 10.96, 9.42], "O27": [11.54, 10.78, 1.01], "O28": [11.13, 3.67, 3.34], "O29": [5.88, 9.14, 3.41], "O30": [1.48, 3.14, 5.09], "O31": [8.21, 7.13, 0.59], "O32": [2.55, 6.49, 1.58], "O33": [5.38, 1.32, 9.15], "O34": [4.0, 4.14, 4.92], "O35": [0.9, 0.68, 3.74], "O36": [10.39, 8.42, 1.27], "O37": [9.08, 2.22, 2.79], "O38": [0.43, 2.06, 1.6], "O39": [10.5, 5.2, 9.89], "O40": [5.85, 4.47, 8.34], "O41": [8.43, 3.48, 5.41], "O42": [0.14, 6.98, 8.76], "O43": [8.76, 6.06, 5.4], "O44": [2.18, 11.55, 1.0], "O45": [9.72, 10.61, 9.69], "O46": [0.37, 5.49, 5.24], "O47": [2.37, 10.06, 9.78], "O48": [11.27, 2.87, 10.47], "O49": [2.61, 6.65, 6.09], "O50": [4.87, 4.12, 2.52], "O51": [2.78, 4.05, 7.15], "O52": [8.74, 4.79, 3.16], "O53": [9.83, 7.63, 7.18], "O54": [2.08, 3.88, 0.6], "O55": [8.58, 0.67, 0.89], "O56": [3.46, 8.61, 2.96], "O57": [8.94, 10.24, 7.17], "O58": [8.21, 9.15, 2.38], "O59": [2.93, 8.65, 7.65], "O60": [7.23, 0.16, 3.11], "O61": [4.5, 8.36, 5.51], "O62": [6.49, 4.88, 4.53], "O63": [12.04, 5.45, 0.88], "O64": [10.86, 0.6, 8.24], "O65": [10.53, 2.55, 6.63], "O66": [8.22, 3.13, 7.99], "O67": [8.02, 5.79, 7.86], "O68": [1.38, 7.4, 3.87], "O69": [1.12, 1.52, 7.31], "O70": [4.06, 1.26, -0.15], "O71": [6.72, 2.42, 1.75], "Si72": [2.38, 0.64, 6.76], "Si73": [1.17, 6.89, 5.38], "Si74": [8.08, 4.83, 4.62], "Si75": [5.0, 4.93, 3.92], "Si76": [8.91, 2.57, 6.63], "Si77": [0.38, 11.02, 4.43], "Si78": [1.68, 5.13, 1.58], "Si79": [2.34, -0.01, 11.17], "Si80": [4.96, 5.73, 8.9], "Si81": [11.41, 1.22, 6.86], "Si82": [0.97, 2.71, 0.21], "Si83": [2.16, 7.78, 2.51], "Si84": [0.64, 4.23, 4.26], "Si85": [2.52, 4.12, 8.73], "Si86": [3.27, 9.99, 8.44], "Si87": [7.87, 1.35, 2.16], "Si88": [11.62, 9.34, 1.76], "Si89": [11.41, 7.98, 7.39], "Si90": [5.91, 3.77, 1.33], "Si91": [10.19, 10.55, 8.15], "Si92": [8.62, 11.03, -0.79], "Si93": [7.47, 4.44, 8.57], "Si94": [5.99, -0.18, 8.91], "Si95": [4.7, 8.15, 3.91], "Si96": [9.28, 6.15, 6.92], "Si97": [3.75, 7.59, 6.74], "Si98": [-0.37, 5.43, 8.9], "Si99": [9.73, 3.69, 2.53], "Si100": [0.83, 0.6, 2.14], "Si101": [4.27, 1.99, 10.14], "Si102": [7.25, 6.03, -0.09], "Si103": [7.87, 10.96, 6.2], "Si104": [8.8, 8.56, 1.0], "Si105": [10.65, 4.21, 11.17], "Si106": [7.23, 10.04, 3.3], "Si107": [2.95, 3.27, 5.77], "Br108": [11.2, 0.19, 5.59]}}, "gap_in_hse06_ev": 7.45, "gap_in_r2scan_ev": 6.3, "levels": [{"charges": "+1/0", "above_valence_edge_in_hse06_ev": 5.0, "below_conduction_edge_in_hse06_ev": 2.45, "above_valence_edge_in_r2scan_ev": 3.99, "notes_on_hse06": ["Here a carrier lies mainly on the film's atoms beyond the defect's first neighbours at charge 0, in a trap that the film has anyway or that the defect made."]}, {"charges": "0/−1", "above_valence_edge_in_hse06_ev": 5.07, "below_conduction_edge_in_hse06_ev": 2.38, "above_valence_edge_in_r2scan_ev": 4.25, "notes_on_hse06": ["Here a carrier lies mainly on the film's atoms beyond the defect's first neighbours at charge 0, in a trap that the film has anyway or that the defect made."]}], "vertical_levels": [{"from_charge": "−1", "to_charge": "0", "above_valence_edge_in_hse06_ev": 2.54, "below_conduction_edge_in_hse06_ev": 4.91}], "states_in_hse06": [{"charge": "+1", "unpaired_electrons": 0, "lowest_of_the_charges_tried_at_fermi_levels": "below 5.00 eV", "formation_energy_in_r2scan_ev": 2.13, "correction_included_in_hse06_ev": 0.54, "bonds_of_the_added_Br": "Si at 2.26, Si at 2.36 Å", "unpaired_electrons_tried_in_either_method": [0], "starts": {"HSE06": 1, "r²SCAN": 8}, "largest_force_ev_per_angstrom": 0.012, "relaxed_positions_of_atoms_that_moved_over_0.15_angstrom": {"O1": [5.65, 6.34, 10.37], "O12": [8.37, 1.18, 6.57], "O19": [1.69, 10.82, 5.47], "O20": [11.87, 9.49, 3.29], "O21": [7.71, 4.75, 10.24], "O22": [7.76, 10.33, 4.83], "O24": [1.22, 8.53, 1.56], "O27": [11.67, 10.69, 1.01], "O31": [8.08, 7.19, 0.8], "O32": [2.66, 6.37, 1.58], "O35": [1.3, 0.48, 3.65], "O38": [0.53, 1.95, 1.64], "O40": [5.81, 4.61, 8.43], "O44": [2.31, 11.43, 0.89], "O45": [9.7, 10.45, 9.72], "O58": [8.38, 9.26, 2.5], "O59": [2.95, 8.74, 7.49], "O62": [6.49, 4.7, 4.57], "O64": [10.87, 0.55, 8.4], "O65": [10.47, 2.67, 7.01], "O66": [8.11, 3.28, 8.1], "O67": [8.0, 5.93, 7.93], "Si76": [8.84, 2.68, 6.81], "Si77": [0.66, 10.84, 4.25], "Si80": [4.89, 5.84, 9.0], "Si81": [11.38, 1.4, 7.18], "Si83": [2.27, 7.69, 2.46], "Si88": [11.72, 9.2, 1.66], "Si93": [7.42, 4.62, 8.66], "Si100": [1.0, 0.48, 2.07], "Si102": [7.16, 6.13, 0.03], "Br108": [10.71, 0.34, 5.18]}}, {"charge": "0", "unpaired_electrons": 1, "carriers": "some trapped elsewhere in the film", "lowest_of_the_charges_tried_at_fermi_levels": "above 5.00 eV and below 5.07 eV", "formation_energy_in_r2scan_ev": 6.12, "bonds_of_the_added_Br": "Si at 2.16 Å", "atoms_with_most_spin": [{"atom": "Si81", "spin": 0.64, "from_the_added_atom_angstrom": 3.7, "bonds": "O at 1.61, O at 1.62, O at 1.62 Å"}], "other_minima": [{"uncorrected_energy_over_this_in_hse06_ev": 0.42, "unpaired_electrons": 1}], "unpaired_electrons_tried_in_either_method": [1], "starts": {"HSE06": 3, "r²SCAN": 19}, "largest_force_ev_per_angstrom": 0.034, "relaxed_positions_of_atoms_that_moved_over_0.15_angstrom": {"O3": [9.82, 4.33, 1.0], "O12": [8.19, 1.2, 6.42], "O15": [8.25, 9.52, -0.12], "O19": [1.42, 10.78, 5.54], "O20": [11.8, 9.43, 3.28], "O23": [3.18, 1.64, 6.02], "O24": [1.21, 8.52, 1.56], "O27": [11.74, 10.7, 1.0], "O29": [5.98, 9.06, 3.34], "O31": [8.15, 7.14, 0.73], "O32": [2.69, 6.4, 1.61], "O35": [1.45, 0.29, 3.68], "O37": [8.99, 2.33, 2.71], "O38": [0.69, 1.93, 1.77], "O41": [8.59, 3.53, 5.46], "O43": [8.64, 6.11, 5.47], "O44": [2.4, 11.4, 0.88], "O45": [9.63, 10.3, 9.68], "O48": [11.27, 2.81, 10.74], "O57": [8.99, 10.38, 7.11], "O58": [8.38, 9.17, 2.49], "O62": [6.46, 4.71, 4.63], "O64": [10.8, 0.66, 8.63], "O65": [10.44, 2.54, 6.94], "O67": [8.06, 5.9, 7.97], "O69": [0.97, 1.51, 7.41], "O71": [6.68, 2.34, 1.62], "Si72": [2.18, 0.64, 6.82], "Si77": [0.46, 10.86, 4.26], "Si81": [11.54, 1.91, 7.94], "Si82": [1.04, 2.66, 0.37], "Si88": [11.71, 9.21, 1.66], "Si100": [1.12, 0.42, 2.13], "Br108": [10.58, 0.53, 4.7]}}, {"charge": "−1", "unpaired_electrons": 0, "carriers": "on or beside the defect", "lowest_of_the_charges_tried_at_fermi_levels": "above 5.07 eV", "formation_energy_in_r2scan_ev": 10.36, "correction_included_in_hse06_ev": 0.26, "bonds_of_the_added_Br": "Si at 2.51 Å", "shortest_new_or_shortened_unbridged_contacts_between_the_films_cations": ["Si77–Si81 at 2.44 Å"], "unpaired_electrons_tried_in_either_method": [0, 2], "starts": {"HSE06": 1, "r²SCAN": 22}, "largest_force_ev_per_angstrom": 0.014, "relaxed_positions_of_atoms_that_moved_over_0.15_angstrom": {"O3": [9.83, 4.31, 0.96], "O12": [8.23, 1.13, 6.47], "O15": [8.68, 9.57, -0.19], "O20": [11.95, 9.63, 3.52], "O22": [7.53, 10.23, 4.81], "O24": [1.06, 8.55, 1.68], "O27": [11.65, 10.7, 1.09], "O29": [5.74, 9.22, 3.37], "O35": [1.06, 0.71, 3.78], "O36": [10.35, 8.45, 1.58], "O37": [8.78, 2.51, 2.67], "O45": [9.72, 10.77, 9.59], "O52": [8.81, 5.0, 3.22], "O58": [7.99, 9.15, 2.33], "O60": [7.04, 0.21, 3.01], "O64": [10.9, 0.52, 7.97], "O65": [10.57, 2.4, 6.42], "O66": [8.36, 3.21, 7.95], "O71": [6.55, 2.35, 1.57], "Si77": [0.33, 11.18, 4.54], "Si81": [11.56, 1.1, 6.6], "Si88": [11.66, 9.32, 1.95], "Si99": [9.67, 3.83, 2.51], "Si106": [7.1, 10.11, 3.26], "Br108": [9.93, 0.21, 3.95]}}], "notes_on_the_results": {"warnings": ["HSE06 often shares a hole between two O in silica, as at five of our six sites of Al there, where spin resonance finds it on one."]}}